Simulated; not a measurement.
{"formula": "Ca2ZnF8", "space_group": "P-1", "property": "magnetic ordering temperature, exchange couplings and magnons", "method": {"name": "r²SCAN linear response, with a classical Monte Carlo", "program": "The DFT code and UppASD 6.0.2", "known_error": "Our tests had too few crystals with such spins to give its error."}, "notes": ["These values belong to the calculated collinear order, which may well not be the real one, and another order would have others.", "The spins are turned slightly, with all the electrons free to relax, and the energy is mapped on E = −Σ J e·e over pairs of unit vectors, so a positive J favours parallel spins.", "The response is on a k-mesh of 120 points, with 232 empty bands and a smearing of 0.05 eV.", "The Curie–Weiss temperature is much rougher than an ordering temperature, and can have the wrong sign where couplings compete.", "An element's sites are numbered as they come in the structure.", "The remaining notes are on the crystal's structure and ground state.", "Where the moments lie on non-metals, the gap in r²SCAN can be far narrower than a hybrid functional's.", "r²SCAN can choose the wrong magnetic order, or give one to a crystal that really has none."], "caution": "Some of these results are doubtful; see the notes after them.", "structure": {"cell": {"a": 4.312, "b": 6.002, "c": 6.296, "alpha": 72.64, "beta": 71.34, "gamma": 78.36}, "sites": [["Ca", "2i", 0.3684, 0.3268, 0.3572], ["Zn", "1a", 0, 0, 0], ["F", "2i", 0.1832, 0.5745, 0.5992], ["F", "2i", 0.2539, 0.0246, 0.6847], ["F", "2i", 0.2646, 0.1919, 0.0689], ["F", "2i", 0.2992, 0.6859, 0.0716]], "relaxed_in": "r²SCAN", "starting_structure": "a calculated one from the Alexandria database"}, "values": {"neel_temperature_K": null}, "ground_state": {"method": "r²SCAN", "program": "dft", "energy_above_hull_meV_per_atom": 91, "magnetic_order": "antiferromagnetic", "kind_of_order_is_decided_in_this_method": false}, "notes_on_the_results": {"notes": ["None of the figures below is given as a value, since its spins lie on molecules or small clusters, whose atoms turn together, and the model takes each atom for a spin of its own.", "In this calculation it is an insulator. Its spins are F3 0.55 and F4 0.45 μB, with what they induce around them.", "The chief couplings in meV, each with the first atom's number of such neighbours and how their spins lie: F3–F4 +289.3 (1 at 1.99 Å, parallel), +4.5 (1 at 2.74 Å, parallel), −0.7 (1 at 3.00 Å, parallel), +0.3 (1 at 3.00 Å, parallel), −4.1 (1 at 5.62 Å, parallel); F4–F4 −0.8 (1 at 2.73 Å, parallel), +0.18 (1 at 5.19 Å, opposed); F3–F3 +0.13 (1 at 2.89 Å, parallel), −0.06 (1 at 3.95 Å, parallel).", "All of one atom's couplings add up to: F3 +289, F4 +285 meV. In such a sum each counts as positive where it favours this order. The model fades them out between 7 and 14 Å, and each sum is of the faded ones, though the chief couplings are given whole. In the model, parallel spins lie 0.02 meV per spin below this order, with the structure held.", "Cooled in UppASD, the model ends in a spiral or canted state, 3.5 meV per spin below this order. That gain is 2.4% of the cooled state's energy. In that state the F3–F3 pairs at 3.98 Å that are parallel in this order have a mean cosine of −1.00, and the F3–F4 pairs at 5.62 Å that are parallel in this order have a mean cosine of −1.00.", "In a classical Monte Carlo (UppASD) it is disordered even at a twenty-fifth of the 1140 K of mean field, so no ordering temperature or magnons are given. Its couplings of over a twentieth of the strongest join the spins only into small groups. The Curie–Weiss temperature is +1090 K for these classical spins.", "With the same couplings, quantum spins that all had one S would have mean-field and Curie–Weiss temperatures (S + 1)/S times as large as these classical ones. But the model's moments differ in size, and if the real spins do too, no such factor holds.", "The remaining notes are on the crystal's structure and ground state.", "The crystal's relaxation began in space group C2/m with 11 atoms in the primitive cell, and didn't keep that symmetry.", "Against the structure on which the magnetic orders were first compared, the lowest one's relaxation strains the crystal by up to 5.9% and shifts atoms by up to 0.45 Å.", "Relaxed from the crystal's structure, a start with parallel spins ends as low or lower, so the magnetic order is in doubt."]}, "run_times": {"this_property": ["r²SCAN single point (22 atoms, 60 k-points, spin-polarised, light settings): 9 s on 16 vCPUs (AMD EPYC).", "r²SCAN single point with exchange couplings (22 atoms, 120 k-points, spin-polarised): 21 min on 16 vCPUs (AMD EPYC).", "UppASD, classical Heisenberg Monte Carlo temperature scan with the model's ground state (8 spins and 1,260 couplings per cell, supercells of some thousands of spins): 31 s on 16 vCPUs (AMD EPYC).", "Together these used 5.7 vCPU-hours."]}}